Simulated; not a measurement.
{"formula": "La2O3", "space_group": "P-3m1", "property": "core-level binding energy in X-ray photoemission", "of": {"line": "La 3d5/2"}, "method": {"name": "HSE06 without the valence electrons' spin–orbit coupling, with a core electron taken out of one atom in a supercell of 45 atoms, and the valence electrons relaxed (ΔSCF)", "program": "dft", "known_error": "In our tests without moments, this calculation in HSE06 put 15 measured lines of elements past Ti too low by 0.4 to 2.8 eV, so only differences between one element's crystals should be set against measurements."}, "notes": ["The hole leaves the supercell charged. The DFT code adds 0.51 eV for its periodic images, with the electrons' permittivity of 4.4 to 4.5 that it gives in r²SCAN.", "Counted from the valence band's top, an energy tells as much of that top as of the atom's charge, and a spectrum that is counted from the Fermi level would lie higher.", "A real line of La is often split, since a hole can change the filling of the f shell or couple to it, and this gives only one energy for it.", "The energies are the calculation's own, with no measured line to set their scale. In the supercell, the DFT code's search for a lower state of the electrons was off. Satellites, vibrations and surfaces are left out.", "The remaining notes are on the crystal's structure and ground state.", "The gap in r²SCAN is typically 20 to 30% too narrow, by our tests."], "values": {"binding_energy_from_the_valence_band_top_eV": 826.7, "counted_from": "the valence band's top"}, "structure": {"cell": {"a": 3.935, "c": 6.126}, "sites": [["La", "2d", "1/3", "2/3", 0.2461], ["O", "1a", 0, 0, 0], ["O", "2d", "1/3", "2/3", 0.6461]], "relaxed_in": "r²SCAN", "starting_structure": "a calculated one from the Materials Project"}, "ground_state": {"method": "r²SCAN", "program": "dft", "energy_above_hull_meV_per_atom": 0, "magnetic_order": "none"}, "notes_on_the_results": {"notes": ["The same calculation in plain r²SCAN gives 829.03 eV. Part of that difference is the core's own, and alike in all of the element's crystals.", "The energies include +0.10 eV, by which a finer search of the k-points moves their zero in the ground state's own functional."]}, "run_times": {"this_property": ["HSE06 single point (5 atoms, 81 k-points): 8 s on 16 vCPUs (AMD EPYC).", "r²SCAN DFPT permittivity and Born charges with their ground state (5 atoms, 144 k-points, 144-point k-mesh for the density and further k-points of its own for the field's response): 7 s on 4 vCPUs (AMD EPYC).", "pydefect, image-charge correction: 3 s on 4 vCPUs (AMD EPYC).", "HSE06 ΔSCF core-level binding energy from a ground state and a spin-polarised core-hole run (45 atoms, 9 k-points): 21 min on 16 vCPUs (AMD EPYC).", "r²SCAN single point (5 atoms, 81 k-points): 5 s on 4 vCPUs (AMD EPYC).", "r²SCAN ΔSCF core-level binding energy from a ground state and a spin-polarised core-hole run (45 atoms, 9 k-points): 49 s on 16 vCPUs (AMD EPYC).", "Together these used 6.0 vCPU-hours."]}}